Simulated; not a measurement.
{"formula": "PtSe2", "space_group": "P-3m1", "property": "electron–phonon coupling and superconductivity", "method": {"name": "An attempt at harmonic phonons and their coupling to the electrons by linear response in r²SCAN, without spin–orbit coupling", "program": "dft", "known_error": "In our tests on 39 superconductors it gave 0.3 to 5.5 times the measured transition temperature, and typically 1.3 times, on 20 its λ was typically 1.5 times the value inferred from experiment, and a few metals that hardly superconduct, or don't, got transitions of up to 12 K."}, "notes": ["The run wasn't on the structure given, but on the one to which it relaxes again in r²SCAN without dispersion forces."], "caution": "The crystal's structure or ground state is in some doubt; see the notes after the results.", "values": {"electron_phonon_coupling_lambda": null, "superconducting_temperature_K": null}, "structure": {"cell": {"a": 3.729, "c": 5.27}, "sites": [["Pt", "1a", 0, 0, 0], ["Se", "2d", "1/3", "2/3", 0.2465]], "relaxed_in": "r²SCAN+rVV10", "starting_structure": "a calculated one from the Open Quantum Materials Database"}, "ground_state": {"method": "r²SCAN+rVV10", "program": "dft", "energy_above_hull_meV_per_atom": 0, "magnetic_order": "none"}, "notes_on_the_results": {"notes": ["No value is given. On its mesh of k-points, and without spin–orbit coupling, r²SCAN gives it a gap of about 0.7 eV, so the linear response wasn't started. The crystal may be a semiconductor, or a semimetal whose small pockets that mesh misses.", "The remaining notes are on the crystal's structure and ground state.", "The crystal's relaxation moved far from the starting structure.", "The crystal's relaxation began in space group C2/m with 3 atoms in the primitive cell, and ended within 0.03 Å of the higher symmetry of space group P-3m1."]}, "run_times": {"this_property": ["r²SCAN single point, 2 runs (3 atoms): 5 s (144 k-points) and 8 s (800 k-points) on 4 vCPUs (AMD EPYC).", "r²SCAN relaxation, 3 runs (3 atoms): from 5 s (288 k-points, 2 steps) to 13 s (700 k-points, 8 steps) on 4 vCPUs (AMD EPYC), summing to 25 s.", "Together these used 2.5 vCPU-minutes."]}}